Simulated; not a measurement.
{"formula": "Rb2PbHg2Se4", "space_group": "C2/m", "property": "spin–orbit splittings at the band edges", "method": {"name": "r²SCAN with spin–orbit coupling", "program": "dft", "known_error": "In our tests on 11 semiconductors with no atom heavier than tellurium, r²SCAN's split-off energies were typically 5% under the measured ones (in Carrier and Wei, arXiv:cond-mat/0403409), while its gaps are usually too narrow, and its spin splittings have had only one test against measurement (Sakano et al., arXiv:1205.3005)."}, "notes": ["The bands, and so the gap, were made self-consistent with spin–orbit coupling, with no atom moved.", "The crystal has an inversion, which with time reversal keeps every level twofold, so no band's spins are split.", "Coordinates of k are in the reciprocal axes of the conventional cell.", "The remaining notes are on the crystal's structure and ground state.", "Without spin–orbit coupling, a narrow gap in r²SCAN+rVV10 of a compound of Sb, Te, Hg or Tl can be too wide as well as too narrow."], "structure": {"cell": {"a": 16.509, "b": 4.389, "c": 8.088, "beta": 109.53}, "sites": [["Rb", "4i", 0.1278, 0, 0.555], ["Pb", "2a", 0, 0, 0], ["Hg", "4i", 0.3352, 0, 0.0121], ["Se", "4i", 0.2073, 0, 0.1939], ["Se", "4i", 0.4837, 0, 0.2556]], "relaxed_in": "r²SCAN+rVV10", "starting_structure": "a calculated one from the Alexandria database"}, "values": {"r²SCAN_gap_without_the_coupling_eV": 1.08, "r²SCAN_gap_with_the_coupling_eV": 1.07, "valence_top_at": "near k = (0.92, 0.19, −0.5)", "conduction_bottom_at": "Γ", "valence_spin_splitting_meV": 0, "valence_spin_splitting_coefficient_α_eV_Å": 0, "conduction_spin_splitting_meV": 0, "conduction_spin_splitting_coefficient_α_eV_Å": 0}, "ground_state": {"method": "r²SCAN+rVV10", "program": "dft", "energy_above_hull_meV_per_atom": 16, "magnetic_order": "none"}, "notes_on_the_results": {"notes": ["Without the coupling, neither edge is a threefold level that lies clear of the other bands, so no split-off energy is given."]}, "run_times": {"this_property": ["r²SCAN single point, 2 runs (9 atoms): 12 s (36 k-points) and 32 s (160 k-points) on 4 vCPUs (Intel Xeon).", "r²SCAN single point with band energies (9 atoms, 36 k-points, bands at 86 k-points): 12 s on 16 vCPUs (Intel Xeon).", "r²SCAN single point with band energies, 3 runs (9 atoms, 36 k-points): from 14 s (bands at 11 k-points) to 20 s (bands at 27 k-points) on 4 vCPUs (Intel Xeon), summing to 53 s.", "r²SCAN+SOC single point with band energies (9 atoms, 36 k-points, with a search for the band edges over many further k-points): 14 s on 16 vCPUs (Intel Xeon).", "Together these used 13 vCPU-minutes."]}}